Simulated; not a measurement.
{"formula": "Li6Tl3In", "space_group": "P2_1/m", "property": "plasma frequency and Fermi velocity", "method": {"name": "r²SCAN", "program": "The DFT code and BoltzTraP2 26.3.1", "known_error": "In our tests on 28 metals, its plasma frequencies missed the measured ones by 13% in the median and were mostly too high, most of all in the magnets Fe and FeSn, at 1.7 and 2.6 times the measured."}, "notes": ["BoltzTraP2 interpolated the bands from 8093 irreducible k-points. The sums over the Fermi surface are at 300 K, without spin–orbit coupling. The plasma frequency is Drude's, unscreened. All electrons are taken to have one mean free path λ, which isn't calculated. Correlations that make electrons heavier are left out."], "structure": {"cell": {"a": 8.323, "b": 4.761, "c": 10.167, "beta": 105.58}, "sites": [["Li", "2e", 0.047, 0.25, 0.401], ["Li", "2e", 0.2478, 0.25, 0.9932], ["Li", "2e", 0.3529, 0.25, 0.3029], ["Li", "2e", 0.4469, 0.25, 0.6091], ["Li", "2e", 0.655, 0.25, 0.2029], ["Li", "2e", 0.8499, 0.25, 0.8006], ["Tl", "2e", 0.1463, 0.25, 0.6922], ["Tl", "2e", 0.7324, 0.25, 0.507], ["Tl", "2e", 0.9579, 0.25, 0.101], ["In", "2e", 0.5566, 0.25, 0.9072]], "relaxed_in": "r²SCAN", "starting_structure": "a calculated one from the Alexandria database"}, "values": {"plasma_frequency_eV": 4.85, "rms_fermi_velocity_1e5_m_per_s": 7.57, "resistivity_times_mean_free_path_1e-16_ohm_m2": 16.8, "lowest_plasma_frequency_eV": 4.45, "highest_plasma_frequency_eV": 5.27, "resistivity_times_mean_free_path_along_best_axis_1e-16_ohm_m2": 14.7, "resistivity_times_mean_free_path_along_worst_axis_1e-16_ohm_m2": 19.0}, "ground_state": {"method": "r²SCAN", "program": "dft", "energy_above_hull_meV_per_atom": 18, "magnetic_order": "none"}, "notes_on_the_results": {"notes": ["The plasma frequency is 5.27 eV along b, 4.79 at 7° from [10−1] and 4.45 at 5° from [101], with a root mean square of 4.85. On their own k-mesh, these sums have 0.30 states per eV and atom at the Fermi level.", "The resistivity times λ is 14.7 × 10⁻¹⁶ Ω m² along b, 17.3 at 12° from [10−1] and 19.0 along [101], with a harmonic mean of 16.8."]}, "run_times": {"this_property": ["r²SCAN single point with band energies, 15 runs (20 atoms, 120 k-points): from 13 s (bands at 63 k-points) to 3.0 min (bands at 2,023 k-points) on 16 vCPUs, summing to 17 min.", "BoltzTraP2, band interpolation and Boltzmann transport, 5 runs (20 atoms, 9 bands): from 4 s (63 irreducible k-points) to 41 s (2,940 irreducible k-points) on 4 vCPUs (AMD EPYC), summing to 63 s.", "BoltzTraP2, band interpolation and Boltzmann transport (20 atoms, 9 bands, 8,093 irreducible k-points): 2.9 min on 32 vCPUs (AMD EPYC).", "Together these used 6.2 vCPU-hours."]}}